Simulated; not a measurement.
{"step": "CH3CH2CH2* → CH3CH2CH* + H*", "face": "β-Mo₂N(001)", "about": "Part of a network of reactions for the thermal atomic layer deposition of Mo2N on itself. The slab was cut from the crystal at rev-vdW-DF2's lattice (a = 4.244, c = 7.987 Å), and is 10.3 Å thick, with its lowest 67% of atoms held and Mo and N outermost. In rev-vdW-DF2 it had the lowest surface energy of 12 endings with the film's own formula, of 8 low-index faces that aren't polar, each in its smallest cell. In rev-vdW-DF2's tests of this slab with Cl, CO and an adatom, a finer k-mesh than the energies' moved an energy of adsorption by up to 0.03 eV (1.3%), a wider cell (where the site was the same) by 0.01 eV (0.4%), and more held layers by 0.01 eV (0.6%), where the percentages are of those energies' mean size. In rev-vdW-DF2 3.5% of the bulk crystal's phonon modes are imaginary, down to 125i cm⁻¹, so it may distort, though this slab didn't. By that functional's static energies this ending would take up more N wherever the film is stable, so a lone fragment here binds to a face that would probably be partly covered. Vibrations are taken on a rigid slab, so by the reduced mass the stretch of a bond to one of its N, other than H's, can be a quarter or more too low. The film is taken to be this form of the crystal, though it may grow in another, or be amorphous.", "method": "Plane-wave PAW DFT in our DFT code. rev-vdW-DF2 made the structures and vibrations, from starts that learned potentials proposed, and r²SCAN+rVV10, optB88-vdW and RPBE are single points on those structures. optB88-vdW is close kin to rev-vdW-DF2, so their agreement shows little, and RPBE has no dispersion, so it binds large fragments too weakly. A star marks what is adsorbed. Each fragment is alone in its cell on a clean face, where a film that grows is crowded and rough. Energies are electronic, with no zero-point energy unless they say so. The slab is Mo72N36, with its lowest 72 atoms held, in a cell of 1.08 nm² by 27.5 Å, with a dipole correction. Its k-mesh is 2×2 shifted for structures and 3×3 shifted for energies, which are extrapolated from a Gaussian smearing of 0.2 eV. Each energy had a search for lower electronic states. rev-vdW-DF2's also tested for a magnet, and the other methods have spin only where it found one. Wavenumbers are with the slab held still, so by the reduced mass the stretch of a bond to one of its atoms is too low, by up to about half where that atom is much the lighter. Reactants and products are each at their lowest found, and apart, from runs that aren't among those timed here. Atoms count as bonded within 1.22 times the sum of their covalent radii plus 0.1 Å, and hollows of different stacking aren't told apart.", "search": "The learned potential PET-MAD began 18 scans and 40 guesses with the bonds half made, and refined the lowest, which it also tried at 24 other places. Another learned potential climbed from 32 copies of the lowest tops. DFT tried 3 of the lowest paths, and a lower one may exist. Moves between sites and conformers are taken to be faster than the step. One calculator jumped between all these structures, which is the likely cause of any warning on its trajectory's energy.", "known_errors": ["Against 15 barriers of small molecules on Ru, Rh, Ir and NiAl, derived from measurements (three are those of functionals that match molecular beams, one of them RPBE), the mean absolute error was 0.41 eV (46% of the mean size) in rev-vdW-DF2, 0.50 (55%) in r²SCAN+rVV10, 0.35 (39%) in optB88-vdW and 0.16 (18%) in RPBE. On average rev-vdW-DF2 put the 7 from the gas 0.56 eV (77%) too low, the 5 splittings on the surface 0.29 eV (31%) too low and the 3 recombinations 0.28 eV (22%) too high. In rev-vdW-DF2, 29 differences between them of over 0.2 eV (0.87 on average) were 58% off, and 86% had the right sign. So rev-vdW-DF2 missed our pass mark (0.2 eV and 25%, with differences under 50% off and 85% right in sign). RPBE met it. Trends between faces are barely tested. No measured case had a halogen, a precursor or a large ligand, or was on Mo or a silicide.", "A random 162 steps were searched again on PET-MAD alone, about three times as hard and from another seed. In rev-vdW-DF2 its top was over 0.1 eV lower (about 14% of a typical barrier) in 24, and that much higher in 11. Only 10 of the lower ones were converged saddles that lead to the products, and those were at most 0.5 eV lower.", "As a test of the program alone, VASP made r²SCAN+rVV10 single points on the same structures for 1099 steps of smaller fragments without spin. Its barriers differed from our DFT code's by a mean 0.004 eV (0.6% of their mean size), and by at most 0.03."], "outcome": "The top is a saddle that was converged on DFT's forces, with a negative curvature along its mode. DFT relaxations from its two sides gave the structures before and after it. Those could stop at 0.05 eV/Å, so either may be a shelf and no true minimum.", "top_above_the_reactants_eV": {"rev-vdW-DF2": 0.55, "r²SCAN+rVV10": 0.63, "optB88-vdW": 0.64, "RPBE": 0.82, "range": "0.27 eV, 41% of their mean size (0.09 eV without RPBE)"}, "reaction_energy_eV": {"rev-vdW-DF2": -0.2, "r²SCAN+rVV10": -0.09, "optB88-vdW": -0.02, "RPBE": 0.18, "range": "0.38 eV, 310% of their mean size (0.18 eV without RPBE)", "signs": "differ, but only by RPBE's"}, "rates": {"about": "By transition-state theory, at kT/h over the highest in free energy of the top and the two sides, with no tunnelling, diffusion or count of equivalent paths. Where two fragments meet, a constant is per site, and is to be multiplied by both coverages. The adsorbate's atoms vibrate harmonically on a rigid slab, with imaginary modes and those under 50 cm⁻¹ raised to that, which understates the entropy of what is loosely bound.", "°C": [200, 300, 400], "forward": {"rev-vdW-DF2_zero_point_change_to_the_top_eV": -0.16, "rev-vdW-DF2_prefactor_over_the_top_at_300_°C_per_s": "3.2e+12", "log10_rate_constant_per_s": {"rev-vdW-DF2": [8.3, 9.1, 9.6], "r²SCAN+rVV10": [7.4, 8.3, 9.0], "optB88-vdW": [7.3, 8.3, 8.9], "RPBE": [5.4, 6.7, 7.6], "range": [2.9, 2.4, 2.0], "range_without_RPBE": [1.0, 0.8, 0.7]}}, "backward": {"rev-vdW-DF2_zero_point_change_to_the_top_eV": 0.09, "rev-vdW-DF2_prefactor_over_the_top_at_300_°C_per_s": "6.8e+12", "log10_rate_constant_per_s": {"rev-vdW-DF2": [3.9, 5.5, 6.6], "r²SCAN+rVV10": [4.2, 5.7, 6.8], "optB88-vdW": [4.8, 6.2, 7.2], "RPBE": [5.1, 6.5, 7.4], "range": [1.2, 1.0, 0.8], "range_without_RPBE": [0.9, 0.7, 0.6]}}}, "in_rev-vdW-DF2": {"apart": {"CH3CH2CH2*": "C to 1 Mo; H to 1 Mo", "CH3CH2CH*": "C to 4 Mo; H to 1 Mo (×2)", "H*": "H to 4 Mo"}, "along_the_path": {"before": {"eV_against_the_top_on_the_structures_mesh": -0.53, "parting_C1–H3_Å": 1.14, "bonded": "C to 2 Mo; H to 1 Mo (×2); C to 1 Mo"}, "top": {"eV_against_the_top_on_the_structures_mesh": 0.0, "parting_C1–H3_Å": 1.68, "bonded": "C to 2 Mo; H to 1 Mo (×2); C to 1 Mo"}, "after": {"eV_against_the_top_on_the_structures_mesh": -0.56, "parting_C1–H3_Å": 3.83, "bonded": "C to 2 Mo; H to 3 Mo; C to 1 Mo; H to 1 Mo"}}, "at_the_top": {"bonds_to_the_slab_Å": {"C1–Mo(s)": [2.18, 2.23], "H3–Mo(s)": [1.76], "C4–Mo(s)": [2.48], "H6–Mo(s)": [2.0]}, "own_bonds_Å": {"C1–C4": 1.51, "C4–H6": 1.17, "C4–C7": 1.52}, "bader_charge_e": -0.67, "bader_charges_e": {"C1": -0.45, "C4": -0.02, "C7": 0.03}, "work_function_eV": {"clean": 4.15, "with_it": 3.76}, "d_band_centre_of_the_bonded_atoms_when_clean_eV": -0.3, "largest_move_of_a_slab_atom_Å": 0.15, "wavenumbers_cm-1": "768i 75 104 189 218 251 294 374 566 646 739 782 886 1015 1027 1049 1160 1215 1285 1359 1436 1441 1546 1700 2216 2855 2930 2940 3002 3015", "structure_Å": "C1 0.00 0.00 1.28; H2 -0.24 1.00 1.69; H3 -1.42 -0.87 1.53; C4 0.92 -0.73 2.23; H5 0.44 -1.63 2.66; H6 1.82 -1.26 1.68; C7 1.58 0.15 3.29; H8 0.81 0.52 3.99; H9 2.33 -0.41 3.87; H10 2.07 1.01 2.82; Mo(s) -1.43 -0.80 -0.23; Mo(s) 1.43 -0.73 -0.20"}}, "run_times": ["a search for a fragment's poses with the learned potential PET-MAD (118 atoms): 507 s on 16 vCPUs (AMD EPYC).", "a search for a step's saddles with the learned potential PET-MAD (118 atoms): 1,991 s on 16 vCPUs (AMD EPYC).", "rev-vdW-DF2 search for a saddle and its ends in our DFT code, with the learned potential PET-MAD choosing the steps (118 atoms): 1,209 s on 16 vCPUs (AMD EPYC).", "rev-vdW-DF2 relaxation of a slab in our DFT code (108 atoms): 56 s on 16 vCPUs (AMD EPYC).", "rev-vdW-DF2 single point on a slab in our DFT code, with a search for lower electronic states, 3 runs (108 to 118 atoms): 31 to 1,487 s each on 16 vCPUs (AMD EPYC, Intel Xeon).", "r²SCAN+rVV10 single point on a slab in our DFT code, with a search for lower electronic states, 2 runs (108 to 118 atoms): 227 to 250 s each on 16 vCPUs (AMD EPYC).", "optB88-vdW single point on a slab in our DFT code, with a search for lower electronic states, 2 runs (108 to 118 atoms): 68 to 95 s each on 16 vCPUs (AMD EPYC, Intel Xeon).", "RPBE single point on a slab in our DFT code, with a search for lower electronic states, 2 runs (108 to 118 atoms): 96 to 122 s each on 16 vCPUs (Intel Xeon).", "searches for saddles and their ends with a learned potential, and not DFT (118 atoms): 16 s on one shared H100.", "rev-vdW-DF2 force constants of an adsorbate by finite differences in our DFT code, 2 runs (118 atoms): 671 to 689 s each on 16 vCPUs (AMD EPYC)."]}